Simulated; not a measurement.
{"formula": "Nb4GaSiC2", "space_group": "P-6m2", "property": "optical response and colour of a metal", "method": {"name": "r²SCAN", "program": "dft", "known_error": "In our tests on 21 metals, its reflectance near 633 nm missed the measured one by 4 percentage points in the median, but by 19 to 28 in copper, TiN and AuAl₂, and in an earlier test by 38 in VN."}, "notes": ["The spectrum is that of independent particles, without local fields or spin–orbit coupling. The free electrons' damping isn't calculated, but taken as 0.1 eV. The transitions between bands are smeared by 0.1 eV, and their lifetimes, which would smooth peaks and dips, are left out.", "A reflectance is a flat surface's at normal incidence, and the colour is that of its mirror reflection in daylight. They and ε are means over polarisations. The film is free-standing and has that mean ε, and the sunlight is AM1.5G. The sphere is far smaller than the wavelength, and a value for a range is a mean over photon energy.", "The lowest plasmon is taken as the first energy at which ε₁ rises through zero with an ε₂ under 2, or under 5 if that zero is sharp. The strongest peak of energy loss can lie far higher. Over 8 eV ε₁ often grazes zero, so the plasmon can be many eV wide, and another zero could have counted. Its energy hasn't been tested against measurement."], "values": {"unscreened_plasma_energy_of_free_electrons_eV": 3.73, "least_unscreened_plasma_energy_over_polarisations_eV": 2.45, "polarisation_of_plasmon_and_onset": "across c", "lowest_plasmon_eV": 21.07, "interband_onset_eV": null, "reflectance_percent": {"450 nm": 49, "550 nm": 48, "633 nm": 53, "650 nm": 53}, "permittivity_at_633_nm": {"ε1": 3.7, "ε2": 22}, "interband_ε2": {"0.5 eV": 34, "0.75 eV": 46, "1 eV": 41, "1.25 eV": 32, "1.5 eV": 24, "2 eV": 21, "3 eV": 18, "5 eV": 12}, "colour_CIELAB": {"L*": 76, "a*": 3, "b*": 0, "C*": 3}, "sunlight_absorbed_by_an_opaque_piece_percent": 45, "daylight_through_a_10_nm_film_percent": 23, "width_of_hyperbolic_range_eV": 0.0, "absorption_of_a_small_sphere_in_water_um2_per_um3": {"400 to 700 nm": 12, "700 to 1350 nm": 4.8}, "mean_interband_ε2_from_800_to_2500_nm": 37}, "structure": {"cell": {"a": 3.188, "c": 12.894}, "sites": [["Nb", "2g", 0, 0, 0.352], ["Nb", "2h", "1/3", "2/3", 0.165], ["Ga", "1a", 0, 0, 0], ["Si", "1d", "1/3", "2/3", 0.5], ["C", "2i", "2/3", "1/3", 0.2569]], "relaxed_in": "r²SCAN", "starting_structure": "a calculated one from the Open Quantum Materials Database"}, "ground_state": {"method": "r²SCAN", "program": "dft", "energy_above_hull_meV_per_atom": 54, "magnetic_order": "none"}, "notes_on_the_results": {"notes": ["The free electrons' plasma energy is 3.73 eV (4.2 across c and 2.5 along c). The plasmon is given for light polarised across c, where the crystal conducts best. That polarisation's ε₁ first rises through zero at 0.92 eV, but with an ε₂ of 32 that is too damped to count as a plasmon. The lowest zero that is sharp, or has little loss, is the plasmon at 21.07 eV.", "Up to 8 eV, the mean ε₂ of the transitions between bands has local peaks of 46 at 0.8 eV and 12 at 6.4 eV. For light polarised across c, the ε₂ of the transitions between bands is already over 1 at 0.3 eV, the lowest energy that is looked at, so no onset is given. A clear window, in which it stays under 1 just above the plasmon, is looked for only where the plasmon lies under 5 eV.", "At 633 nm, depending on the polarisation, it reflects 54% across c and 50% along c, a contrast of 5 points by the unrounded values.", "The absorption of a small sphere of it in water has no strong, clear peak between 0.5 and 5 eV, but rises to 39 μm² per μm³ by 5 eV. The sphere's plasmon needs ε₁ near −3.5 and a small ε₂.", "From 4.93 eV to 6.43 eV, ε₁ is negative for one polarisation and positive for another, and that is the widest of several such stretches. But to count as hyperbolic it has to be larger in size than ε₂ in both, and no such range is 0.05 eV wide. Within that stretch it comes nearest at 6.35 eV, where ε is −1.4 + 10i across c and 2.4 + 16i along c."]}, "run_times": {"this_property": ["r²SCAN single point with independent-particle optics (8 atoms, 784 k-points, 95 bands, k·p interpolation between the k-points): 79 s on 4 vCPUs (AMD EPYC)."]}}